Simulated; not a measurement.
{"series": "Sb in place of P at the dislocations of BP", "what_changes": "the dislocation", "about": "These values are gathered from the members' own records, and the series may have further members that aren't given here. A pair of members is compared in the methods that have both. The methods disagree on it if two put it in opposite orders, each by more than any stated margin, and it's otherwise too close to tell if one is within that margin. Signs are counted likewise. A percentage is null where the mean size is within the margin. Agreement between methods doesn't show that they're right.", "quantities": [{"quantity": "the binding energy at the best place found, with the Fermi level at mid-gap unless a note says otherwise, in eV (positive for attraction)", "methods_and_checks": ["Plane-wave PAW DFT, on periodic arrays of dislocations 1 to 4 nm apart. r²SCAN relaxed the structures, and the other methods are single points. This kind of calculation missed its small check against measurements. In Si, r²SCAN binds neutral O 44% and neutral B 90% more strongly than measured, and neutral Au 53% more weakly, though measurements average over sites. A weaker check of sites, mostly against images of nitride alloys, passed with 9 of 10: in eight cases in GaN, AlN and diamond (four from one experiment) r²SCAN puts the solute on the observed side of the core, as its size alone would, and in GaN it picks the dislocation that gathers more Al, but not the one that gathers more Mg. Binding energies in other hosts, and the charge levels, are unchecked."], "members": [{"member": "30° Shockley partial (B core)", "r²SCAN": 0.7, "HSE06": 0.7, "dielectric-dependent r²SCAN hybrid": 0.7}, {"member": "30° Shockley partial (P core)", "r²SCAN": 0.59, "HSE06": 0.59, "dielectric-dependent r²SCAN hybrid": 0.59}], "agreement": {"margin": 0.03, "all methods": {"on_each_member's_sign": {"agree": 2, "disagree": 0}, "on_each_pair's_order": {"agree": 1, "disagree": 0}}, "HSE06 against r²SCAN": {"on_each_member's_sign": {"agree": 2, "disagree": 0}, "on_each_pair's_order": {"agree": 1, "disagree": 0}, "mean_difference": 0.0, "mean_absolute_difference_as_percent_of_the_mean_size": 0.0, "mean_absolute_difference_in_changes_between_members_as_percent_of_their_mean_size": 0.0}, "dielectric-dependent r²SCAN hybrid against r²SCAN": {"on_each_member's_sign": {"agree": 2, "disagree": 0}, "on_each_pair's_order": {"agree": 1, "disagree": 0}, "mean_difference": 0.0, "mean_absolute_difference_as_percent_of_the_mean_size": 0.0, "mean_absolute_difference_in_changes_between_members_as_percent_of_their_mean_size": 0.0}}}]}